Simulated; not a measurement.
{"formula": "TiWAs4", "space_group": "Cm", "property": "electric field gradients and quadrupole couplings", "method": {"name": "r²SCAN", "program": "dft", "known_error": "These runs use's own PAW data, which differ from the ground state's."}, "notes": ["The gradients are for atoms at rest. Vzz is the tensor's principal value of largest size. A coupling is the size of eQVzz/h, for the isotope's tabulated quadrupole moment Q (Stone, IAEA, INDC(NDS)-0833, 2021). A site's number counts its element's sites in the structure's order.", "Spin–orbit coupling is left out, which can move the gradients at and beside W. In our tests it moved some heavy elements' by next to nothing, and Bi's in Bi₂Se₃ by over half.", "We haven't compared a gradient at W with measurement, so the known error doesn't cover it."], "caution": "Some of these results are doubtful; see the notes after them.", "structure": {"cell": {"a": 9.234, "b": 3.352, "c": 7.698, "beta": 119.62}, "sites": [["Ti", "2a", 0, 0, 0], ["W", "2a", 0.3124, 0, 0.3922], ["As", "2a", 0.0116, 0, 0.6632], ["As", "2a", 0.297, 0, 0.7222], ["As", "2a", 0.561, 0, 0.3009], ["As", "2a", 0.7552, 0, 0.0969]], "relaxed_in": "r²SCAN", "starting_structure": "a guess, made by putting other elements into another crystal's structure, and relaxing or resizing it with learned potentials"}, "values": {"sites": {"Ti": {"Vzz_1e21_V_per_m2": -2.45, "asymmetry": 0.07, "isotope": "49Ti", "quadrupole_coupling_size_MHz": 14.6, "highest_NQR_line_MHz": 3.13}, "W": {"Vzz_1e21_V_per_m2": -16.5, "asymmetry": 0.77}, "As1": {"Vzz_1e21_V_per_m2": -18.1, "asymmetry": 0.37, "Vzz_axis": "at 86° to its shortest bond (to As)", "isotope": "75As", "quadrupole_coupling_size_MHz": 136, "highest_NQR_line_MHz": 69.5}, "As2": {"Vzz_1e21_V_per_m2": 15.8, "asymmetry": 0.86, "Vzz_axis": "along a", "isotope": "75As", "quadrupole_coupling_size_MHz": 119, "highest_NQR_line_MHz": 66.3}, "As3": {"Vzz_1e21_V_per_m2": -9.31, "asymmetry": 0.01, "Vzz_axis": "at 86° to its shortest bond (to W)", "isotope": "75As", "quadrupole_coupling_size_MHz": 70.0, "highest_NQR_line_MHz": 35.0}, "As4": {"Vzz_1e21_V_per_m2": -8.18, "asymmetry": 0.25, "Vzz_axis": "towards a neighbouring Ti", "isotope": "75As", "quadrupole_coupling_size_MHz": 61.5, "highest_NQR_line_MHz": 31.1}}}, "ground_state": {"method": "r²SCAN", "program": "dft", "energy_above_hull_meV_per_atom": 0, "magnetic_order": "none"}, "notes_on_the_results": {"notes": ["By Löwdin's projections in the DFT code, As1's p orbital along the axis of Vzz holds 1.32 electrons, and the two across it 1.04 each on average; As2's p orbital along the axis of Vzz holds 0.98 electrons, and the two across it 1.24 each on average; As3's p orbital along the axis of Vzz holds 1.27 electrons, and the two across it 1.13 each on average. These counts move charge from anions to cations, so they compare only between sites with like neighbours, and to about 0.03 electron. In our tests such counts followed large changes of a gradient, but not always those of about 10%.", "At Ti and W, a coarser mesh of k-points may change the gradient by up to a quarter, or by 0.04 × 10²¹ V/m² where it is small.", "Where the asymmetry is near 1, Vzz's sign and axis say little.", "The remaining notes are on the crystal's structure and ground state.", "The ground state's bands, in r²SCAN, touch or overlap only slightly, and that functional can close a real gap."]}, "run_times": {"this_property": ["r²SCAN single point with electric field gradients (6 atoms, 3,750 k-points): 5.5 min on 4 vCPUs (Intel Xeon).", "r²SCAN single point with electric field gradients on a coarser k-mesh as a check (6 atoms, 1,920 k-points): 1.8 min on 4 vCPUs (Intel Xeon).", "r²SCAN single point (6 atoms, 810 k-points): 44 s on 4 vCPUs (AMD EPYC).", "Together these used 32 vCPU-minutes."]}}